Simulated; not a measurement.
{"formula": "Ca3P4", "space_group": "Fdd2", "property": "refractive index and optical absorption", "method": {"name": "r²SCAN by independent particles, moved to HSE06's gap, without excitons, local fields, phonons or spin–orbit coupling", "program": "dft", "known_error": "In our tests on 54 crystals with direct gaps over 1.2 eV, it missed the refractive index measured below the gap by 3% on average, while Abbe numbers were about a quarter too high, and absorption near the edge was often only half the measured."}, "notes": ["Local fields, which are strong in a molecule or a molecular ion, would lower the index most along its bonds, and can halve the birefringence.", "The onsets share the error of HSE06's gap. In our tests on 150 semiconductors to which it gave 1 to 4 eV, HSE06 missed the measured gap by 0.3 eV on average, and was up to about 1 eV too narrow in ionic ones."], "structure": {"cell": {"a": 13.7, "b": 16.463, "c": 5.55}, "sites": [["Ca", "8a", 0, 0, 0], ["Ca", "16b", 0, 0.168, 0.481], ["P", "16b", 0.0833, 0.4991, -0.0003], ["P", "16b", 0.088, 0.3283, 0.4908]], "relaxed_in": "r²SCAN", "starting_structure": "a guess, made by putting other elements into another crystal's structure, and relaxing or resizing it with learned potentials"}, "values": {"refractive_index_at_long_wavelengths": 3.08, "electronic_permittivity": 9.5, "refractive_index_at_589_nm": 3.97, "refractive_index_at_589_nm_by_polarisation": {"along a": 4.37, "along b": 3.5, "along c": 4.09}, "birefringence_at_long_wavelengths": 0.427, "birefringence_at_589_nm": 0.873, "abbe_number": null, "onset_of_direct_absorption_at_1_per_μm_eV": 1.78, "onset_above_band_gap_eV": 0.3, "onset_of_direct_absorption_at_10_per_μm_eV": 2.02, "direct_absorption_at_589_nm_per_μm": 21, "efficiency_of_an_ideal_solar_cell_0.5_μm_thick_by_direct_absorption_percent": 22.0}, "ground_state": {"method": "r²SCAN", "program": "dft", "energy_above_hull_meV_per_atom": 25, "magnetic_order": "none"}, "notes_on_the_results": {"notes": ["Every transition is moved up by 0.43 eV, which makes the least direct gap 1.73 eV, as in HSE06. The band gap in HSE06 is 1.47 eV, and without phonons nothing is absorbed between the two.", "The transition across r²SCAN's least direct gap, at Γ, is allowed: its Kane energy 2|p|²/m is 1.10 eV, as a mean over polarisations (2.1 along a, 1.2 along b and 0.00 along c). That is summed over the 2 transitions within about 0.03 eV of the lowest.", "Some polarisation reaches 1 per μm at 1.75 eV, and at 1.90 eV all of them do, a spread of 0.15 eV. By axis, it is first reached at 1.75 eV along a, 1.80 eV along b and 1.90 eV along c.", "Up to 9 eV, the mean ε₂, smoothed by 0.1 eV, has peaks of 11 at 2.8 eV, 10 at 3.7 eV and 9.8 at 4.8 eV.", "Light of 589 nm lies above the direct gap, so the index there is the real part of a complex one, which we haven't tested and which can change fast with the wavelength. The mean index doesn't rise from 656 nm to 486, where it is 3.93 and 3.85, so it has no Abbe number.", "Sunlight (AM1.5G) offers 29.9 mA/cm² above the band gap of 1.47 eV, of which a film 500 nm thick on a mirror, with no reflection at its front, absorbs 20.5 by direct transitions. With only the radiative loss of a perfect absorber with that gap, a film's efficiency would be 22.0%.", "The remaining notes are on the crystal's structure and ground state.", "At its size, the gap in r²SCAN is typically 20 to 40% too narrow, by our tests, and can be under half the real one."]}, "run_times": {"this_property": ["HSE06 single point with band energies (14 atoms, 75 k-points, bands at 6 k-points): 59 s on 16 vCPUs (AMD EPYC).", "r²SCAN single point with independent-particle optics, 2 runs (14 atoms, 48 k-points): 27 s (1 k-point for the optics, 51 empty bands) and 7.1 min (89 empty bands, k·p interpolation between the k-points) on 4 vCPUs (AMD EPYC).", "Together these used 46 vCPU-minutes."]}}